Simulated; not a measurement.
{"formula": "TiPd3Zn2", "space_group": "P4/mmm", "property": "magnetic ground state among collinear orders", "method": {"name": "r²SCAN", "program": "dft", "known_error": "On metals with no moment on V to Ni or in an f shell in our tests, it told rightly whether a magnet has a net moment or is an antiferromagnet in 4 of 7, gave moments to 7 of 18 that have no magnetic order, and made weak magnets' moments several times too large. Its competing phases and elements may have used any of our builds. Put on one zero, their energies agreed within 0.13 meV per atom in nine of ten, but about one magnetic run in fifty ended in another state."}, "notes": ["The moments are spins alone, and a site's is that within a sphere whose radius is about 0.4 of its atom's shortest bond.", "The polarisation is averaged over about 0.1 eV.", "r²SCAN can give a metal moments that are too large, or that the real one lacks, and can choose the wrong order."], "caution": "Some of these results are doubtful; see the notes after them.", "structure": {"cell": {"a": 2.879, "c": 10.441}, "sites": [["Ti", "1a", 0, 0, 0], ["Pd", "1d", 0.5, 0.5, 0.5], ["Pd", "2h", 0.5, 0.5, 0.1788], ["Zn", "2g", 0, 0, 0.34]], "relaxed_in": "r²SCAN", "starting_structure": "a calculated one from the Alexandria database"}, "values": {"magnetic_order": "ferromagnetic", "kind_of_order_is_decided_in_this_method": false, "net_moment_μB_per_formula_unit": 0.77, "magnetisation_T": 0.1, "site_moments_μB": {"Ti": 0.62}, "spin_polarisation_at_fermi_level_percent": 26, "list_of_orders": [{"order": "parallel spins", "energy_meV_per_magnetic_atom": 0}, {"order": "spins opposed in none of the Ti–Ti pairs at 2.88 Å and all at 10.44 Å", "energy_meV_per_magnetic_atom": 0.4}, {"order": "spins opposed in 1/4 of the Ti–Ti pairs at 2.88 Å and none at 10.44 Å", "energy_meV_per_magnetic_atom": 17.6}, {"order": "spins opposed in 1/4 of the Ti–Ti pairs at 2.88 Å and all at 10.44 Å", "energy_meV_per_magnetic_atom": 17.9}]}, "ground_state": {"method": "r²SCAN", "program": "dft", "energy_above_hull_meV_per_atom": 25}, "notes_on_the_results": {"notes": ["By their coarse meshes of k-points, the list's energies can be several meV off.", "The magnetic order is undecided, since the lowest states are too close to rank with confidence. One of them has opposed spins and no net moment, and the values are for another.", "This is the lowest state found from ten collinear starts. The list's distances and energies, per Ti, are from rougher runs with fewer k-points, on the structure relaxed from parallel spins. With the full k-points, and relaxed only where that promised a gain, the best other state lies 0.2 meV per Ti higher. The list leaves out further states, from +35 up."]}}